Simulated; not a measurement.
{"formula": "ZrGeTe4", "space_group": "Cmc2_1", "property": "relaxed structure and formation energy", "method": {"name": "r²SCAN+rVV10", "program": "dft", "known_error": "On layered crystals in our tests, it missed measured formation enthalpies by 0.08 eV per atom and volumes by 1.9% on average. Its competing phases and elements may have used any of our builds. Put on one zero, their energies agreed within 0.13 meV per atom in nine of ten, but about one magnetic run in fifty ended in another state."}, "notes": ["The values with spin–orbit coupling rest on a further run, with no atom moved. All the others leave it out.", "The hull is built from a list of measured and predicted phases of these elements, in the same method. Most of those were relaxed by a learned potential and then loosely by DFT, which in a few left the potential's cell as it was.", "In our tests the cohesive energies of 22 transition metals missed by 0.4 eV per atom on average, and a compound carries its elements' errors in proportion.", "A label such as Te1 counts that element's sites, in the structure's order.", "The formation energy is relative to ω-Zr (lower in r²SCAN+rVV10 than its usual form), diamond Ge and trigonal Te.", "Our list of phases has no other structure of this formula, so none was compared."], "caution": "Some of these results are doubtful; see the notes after them.", "structure": {"cell": {"a": 4.007, "b": 16.194, "c": 11.078}, "sites": [["Zr", "4a", 0, 0.1529, 0], ["Ge", "4a", 0, 0.2716, 0.1911], ["Te", "4a", 0, 0.1208, 0.7264], ["Te", "4a", 0, 0.2217, 0.4233], ["Te", "4a", 0, 0.3994, 0.6859], ["Te", "4a", 0, 0.4815, 0.4698]], "relaxed_in": "r²SCAN+rVV10", "before_relaxation": {"source": "a measured one from the Crystallography Open Database", "space_group": "Cmc2_1", "cell": {"a": 3.979, "b": 15.93, "c": 10.996}, "sites": [["Zr", "4a", 0, 0.1516, 0], ["Ge", "4a", 0, 0.2722, 0.1904], ["Te", "4a", 0, 0.1187, 0.7267], ["Te", "4a", 0, 0.221, 0.4236], ["Te", "4a", 0, 0.4, 0.6875], ["Te", "4a", 0, 0.4846, 0.4709]]}}, "values": {"formation_energy_eV_per_atom": -0.602, "energy_above_hull_meV_per_atom": 0, "cohesive_energy_eV_per_atom": 3.94, "band_gap_eV": 0.46, "gap_is_direct": false, "least_direct_gap_eV": 0.55, "density_g_per_cm3": 6.23, "volume_Å3_per_atom": 29.95, "magnetic_order": "none", "formation_energy_with_spin_orbit_eV_per_atom": -0.595, "band_gap_with_spin_orbit_eV": 0.37, "least_direct_gap_with_spin_orbit_eV": 0.46, "dimensions_of_bonding": 2, "is_polar": true, "nearest_neighbours_Å": {"Ge–Te": 2.68, "Te–Te": 2.74, "Zr–Ge": 2.86}, "neighbours": {"Zr": "1 Ge at 2.86 Å and 7 Te (4 at 2.98, 2 at 2.99 and 1 at 3.07 Å)", "Ge": "5 Te (2 at 2.68, 1 at 2.70 and 2 at 3.42 Å) and 1 Zr at 2.86 Å [2 more Te at 3.58 Å]", "Te1": "2 Ge at 2.68 Å (97° apart) and 1 Zr at 3.07 Å", "Te2": "1 Ge at 2.70 Å and 2 Zr at 2.98 Å", "Te3": "1 Te at 2.74 Å, 2 Zr at 2.99 Å and 2 Ge at 3.42 Å", "Te4": "1 Te at 2.74 Å and 2 Zr at 2.98 Å"}, "lowest_mixture_of_other_formulas": [{"formula": "ZrTe3", "space_group": "P2_1/m", "share_of_atoms": 0.667, "formation_energy_eV_per_atom": -0.831, "structure_is_from": "the Materials Project"}, {"formula": "GeTe", "space_group": "R-3m", "share_of_atoms": 0.333, "formation_energy_eV_per_atom": -0.069, "structure_is_from": "Alexandria"}], "energy_above_that_mixture_meV_per_atom": -25}, "measured": ["Measured at 150 K: a = 3.979 Å, b = 15.930 Å and c = 10.996 Å (Lee et al., Acta Crystallographica E, 2007; COD 2215468). The relaxed volume is 3.1% larger. In the measured cell, the relaxed fractional coordinates put every atom within 0.05 Å of its measured place.", "The measured optical gap is about 0.5 eV, an indirect gap, at room temperature, from a Tauc plot, on bulk flakes, taken here to be of the form with space group Cmc2_1 (Yan et al., ACS Applied Materials & Interfaces, 2021).", "Measured: volume 29.04 Å³/atom (150 K, diffraction)."], "notes_on_the_results": {"notes": ["DFT reaches this structure both by itself and after a learned potential has taken the relaxation's first steps. No distortion of lower symmetry was looked for, except any that an order of spins or orbitals brings, so the crystal may be unstable against one.", "With a gap as narrow as this crystal's, r²SCAN+rVV10 can put the wrong valley lowest, as it does in Ge.", "Through its 7 Te, Zr shares faces with 2 Zr, edges with 3 Ge, and corners with 2 Ge. Through its 5 Te, Ge shares edges with 3 Zr and 2 Ge, and corners with 2 Zr.", "The strongest bonds, judged by their lengths, form layers, and the shortest contact between those is Te–Te at 3.69 Å.", "No moments survive from a start with parallel spins.", "The band gap is indirect, from the zone-boundary point k = (0, 1, 0) to the zone-boundary point k = (0, 0, 0.5). The least direct gap lies at the zone-boundary point k = (0, 1, 0). Here k is in the reciprocal axes of the conventional cell.", "In r²SCAN+rVV10, a gap as narrow as this crystal's is often half the real one, or less."]}, "run_times": {"relaxation_and_ground_state": ["r²SCAN+rVV10 single point, 3 runs (12 atoms): from 16 s (48 k-points) to 26 s (48 k-points, spin-polarised) on 4 vCPUs (AMD EPYC), summing to 63 s.", "r²SCAN+rVV10 single point, 2 runs (12 atoms, 160 k-points): 8 to 16 s each on 16 vCPUs (AMD EPYC).", "r²SCAN+rVV10 relaxation, 3 runs (12 atoms): from 11 s (48 k-points, 6 steps) to 18 s (81 k-points, 8 steps) on 16 vCPUs (AMD EPYC), summing to 42 s.", "r²SCAN+rVV10 single point with band energies, 2 runs (12 atoms, 81 k-points): 12 s (bands at 18 k-points) and 25 s (bands at 100 k-points) on 16 vCPUs (AMD EPYC).", "r²SCAN+rVV10+SOC single point with band energies (12 atoms, 48 k-points, bands at 10 k-points): 28 s on 16 vCPUs (AMD EPYC).", "Together these used 39 vCPU-minutes."]}}